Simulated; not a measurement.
{"material": "amorphous SiO₂/largely crystalline HfO₂ with an oxide layer of 50% La and 50% Sc", "family": "dipole layers between amorphous silica and largely crystalline hafnia", "design": {"dopant": "La", "codopant": "Sc", "share": 50}, "added_cations_1e14_per_cm2": {"La": 3.63, "Sc": 3.63}, "method": "Learned potentials made this structure. NEP89 quenched the two films, and PET-MAD relaxed them, and then, with every mass set to 25 u, melted the middle of the stack at 5000 K, held it at 3200 K for 4.5 ps, cooled it to 1400 K in 9 ps and then to 100 K, and relaxed it. r²SCAN at 500 eV (PAW, Γ point, dipole correction) then relaxed it for up to 12 steps, towards 0.12 eV/Å. Atoms tagged 0 stayed where the potentials put them, and those tagged 2 moved as one body. The undoped stacks' and crystalline oxides' values were calculated beforehand in the DFT code, with the same PAW files. A threshold shift is the vacuum step of a blank, which is the same stack with a layer of HfO₂, less this stack's.", "check_against_measurements": "This method missed its check: for six elements, differences between mean shifts were 0.32 V off, where 0.25 was allowed and predicting no change gives 0.44. That supports a large change's direction, and not its size. The other quantities are unchecked. Measured with Sc alone, in other stacks: −0.05 V for a whole film of its oxide, with fixed charge taken out (Adachi et al., ECS Transactions 11(4), 157, 2007).", "limits": "There is no silicon channel, gate metal or fixed charge, and the layer was put at the interface by hand. The potentials have no explicit long-range electrostatics. PET-MAD's energies favour large dipoles more than r²SCAN's do, so it probably exaggerates differences between layers. The slab's free faces can set its gap. The melt's height is fixed by an assumed volume for each oxide, which the added thickness mostly repeats.", "note": "This is one small glass. Its step scatters from glass to glass by 0.6 to 1.2 V, depending on the layer, so only the mean of many is a prediction. A state's shares are as the DFT code divides it among the atoms, and another division would give other shares.", "zero_of_the_shifts": "The blank only adds HfO₂ to HfO₂, which should shift nothing, yet its vacuum step lies 0.26 ± 0.05 V from that of the stack with no layer, for an unknown cause. So the zero of these shifts is unsure by about that much, and those from the blank were mostly more negative than the measured ones.", "threshold_shift_of_all_cells_V": {"mean": -0.437, "standard_error": 0.065, "cells": 128, "mean_from_the_stack_with_no_layer": -0.172}, "r2SCAN": {"vacuum_step_hafnia_less_silica_eV": -1.087, "slab_gap_eV": 3.84, "highest_filled_state_shares": {"Si": 0.01, "O": 0.93, "Hf": 0.01, "La": 0.03, "Sc": 0.02}, "lowest_empty_state_shares": {"Si": 0.0, "O": 0.41, "Hf": 0.35, "La": 0.24, "Sc": 0.0}, "threshold_shift_V": -0.318, "largest_force_left_eV_per_angstrom": 0.106, "dopants": {"La": {"effective_coordination_number": 4.55, "oxygen_bond_angstrom": 2.363, "share_of_its_oxygens_on_Si": 0.27, "share_of_its_oxygens_on_Hf": 0.6}, "Sc": {"effective_coordination_number": 5.08, "oxygen_bond_angstrom": 2.081, "share_of_its_oxygens_on_Si": 0.31, "share_of_its_oxygens_on_Hf": 0.62}}, "Si_O_Si_bridges": 42, "oxygens_on_one_Si": 12, "O_O_bonds": 0}, "structure_from_the_learned_potentials": {"cell_angstrom": [10.5, 10.5, 29.0], "elements": "Si O Si O O Si Si O Si O O O O Si O Si O O O O Si O Si O O Si Si Si O O O O Si O O Si O O O Si O O O Si O Si O O O O O O O Si Si O O O O O O O Si Si Si O Si O O Si O O O Hf O O O Hf Hf O Hf O O O O O O O O O O Hf O O O Hf O O O Hf O O O O O Hf O O O Hf O Hf O Hf Hf O Hf O O O O O Hf Hf O Hf Hf O O O Hf O Hf Hf O O Hf O O O Hf O Hf Hf O O O O La O O O La O O La O Sc O O Sc Sc La Sc", "tags": "00001100011011111111101000011110101011010100110101001100111000000000110012211121221212212221111111212211222122122122121112221111221221122122211111111111111111111111", "positions_angstrom": [[4.75, 7.036, 8.592], [2.42, 5.132, 5.846], [0.911, 1.338, 6.111], [9.968, 1.146, 5.342], [6.916, 2.966, 12.153], [7.162, 5.465, 9.246], [4.015, 5.354, 6.224], [6.361, 6.863, 8.802], [9.177, 10.267, 5.775], [0.007, 5.674, 11.786], [4.632, 2.209, 10.973], [8.077, 5.046, 7.944], [0.778, 3.32, 12.882], [3.827, 0.842, 10.53], [8.172, 5.878, 10.457], [1.024, 8.98, 12.867], [2.043, 4.399, 10.648], [10.263, 8.134, 13.445], [4.474, 0.543, 9.089], [1.443, 9.232, 9.447], [1.487, 4.861, 9.206], [4.184, 5.686, 7.832], [3.722, 8.25, 11.556], [8.884, 2.545, 8.057], [4.571, 6.675, 5.436], [6.017, 2.934, 6.199], [1.333, 4.062, 6.44], [6.175, 2.816, 10.747], [2.093, 8.161, 11.932], [10.151, 1.523, 15.241], [4.032, 9.965, 11.495], [9.097, 10.41, 7.415], [0.924, 5.89, 16.343], [2.568, 8.235, 5.455], [2.218, 1.033, 10.423], [8.727, 3.839, 7.083], [0.499, 10.155, 11.852], [6.825, 1.563, 9.832], [7.56, 3.459, 5.994], [9.061, 8.883, 14.297], [10.188, 4.301, 6.446], [1.596, 6.182, 17.869], [1.618, 2.688, 5.605], [0.97, 7.788, 8.808], [1.881, 6.443, 8.908], [0.944, 0.013, 10.338], [4.386, 8.223, 7.532], [2.891, 9.952, 16.66], [6.209, 0.022, 7.45], [10.046, 0.72, 9.818], [0.701, 8.116, 7.273], [10.209, 9.089, 5.254], [10.362, 4.86, 9.356], [1.283, 4.667, 12.1], [6.171, 10.5, 5.82], [0.667, 1.459, 7.71], [10.146, 7.433, 9.707], [2.373, 5.218, 13.155], [4.15, 7.542, 10.106], [5.818, 1.536, 5.359], [7.659, 10.104, 5.245], [1.819, 3.884, 7.961], [4.148, 8.184, 5.909], [5.887, 1.155, 8.56], [1.2, 8.951, 5.969], [4.926, 4.071, 5.806], [9.696, 1.158, 8.301], [5.078, 9.391, 5.319], [9.631, 9.376, 15.804], [9.769, 5.995, 10.374], [1.77, 10.483, 5.98], [5.759, 2.565, 7.769], [6.795, 7.736, 20.058], [4.358, 2.485, 23.331], [0.358, 9.489, 21.743], [7.192, 4.072, 20.02], [0.841, 4.27, 16.027], [0.34, 9.711, 19.625], [7.024, 7.735, 22.228], [8.541, 10.094, 13.431], [4.36, 5.984, 23.33], [3.215, 0.736, 23.753], [5.252, 5.478, 18.691], [5.657, 7.734, 23.7], [0.834, 9.003, 17.698], [0.36, 5.987, 21.742], [5.608, 9.488, 21.744], [7.397, 6.659, 17.23], [0.405, 4.235, 23.697], [8.134, 2.485, 21.939], [8.136, 5.986, 21.937], [0.89, 0.048, 16.073], [9.884, 3.506, 18.675], [1.91, 6.827, 15.49], [1.651, 4.302, 20.13], [2.865, 8.065, 17.494], [9.909, 6.492, 16.349], [1.792, 0.633, 20.116], [8.464, 4.236, 23.75], [0.523, 6.002, 19.614], [5.605, 2.487, 21.744], [3.216, 7.736, 23.752], [3.697, 4.469, 15.208], [4.188, 8.58, 18.839], [0.355, 2.484, 21.74], [9.61, 2.484, 23.327], [3.214, 4.236, 23.755], [9.227, 6.432, 19.008], [5.656, 4.234, 23.7], [9.612, 9.484, 23.331], [9.073, 9.12, 19.096], [9.609, 5.984, 23.328], [0.408, 0.736, 23.7], [7.082, 6.0, 19.162], [1.773, 4.236, 22.227], [2.886, 9.486, 21.94], [0.98, 2.385, 19.434], [5.608, 5.985, 21.743], [6.982, 0.72, 20.096], [1.311, 7.786, 20.074], [7.175, 1.693, 14.727], [8.466, 0.737, 23.755], [4.36, 9.486, 23.329], [7.023, 0.736, 22.229], [4.21, 7.523, 16.147], [3.556, 1.309, 17.296], [8.959, 8.124, 17.445], [6.102, 5.887, 14.852], [2.883, 2.486, 21.942], [2.887, 5.984, 21.94], [2.3, 3.326, 14.413], [5.656, 0.737, 23.702], [1.772, 0.735, 22.225], [5.937, 9.51, 19.288], [3.749, 2.342, 13.494], [8.135, 9.486, 21.946], [1.775, 7.736, 22.226], [9.796, 1.093, 19.842], [8.466, 7.733, 23.754], [0.407, 7.737, 23.698], [7.022, 4.236, 22.226], [0.728, 1.387, 17.625], [9.695, 2.893, 16.603], [8.211, 2.207, 19.482], [8.525, 3.949, 15.397], [8.037, 1.938, 17.521], [5.712, 9.786, 15.21], [5.174, 0.55, 18.178], [8.857, 1.767, 13.221], [2.31, 1.592, 15.548], [1.646, 9.75, 14.17], [4.362, 7.711, 12.928], [4.352, 3.998, 19.879], [2.963, 2.667, 18.609], [7.025, 9.183, 17.478], [5.742, 3.478, 14.354], [6.254, 4.244, 9.884], [8.013, 5.831, 15.426], [7.97, 7.809, 14.816], [4.928, 1.904, 16.034], [3.672, 6.348, 14.486], [6.11, 7.976, 15.875], [3.938, 0.128, 14.137], [6.582, 0.718, 16.368]]}, "structure_after_r2SCAN": {"cell_angstrom": [10.5, 10.5, 29.0], "elements": "Si O Si O O Si Si O Si O O O O Si O Si O O O O Si O Si O O Si Si Si O O O O Si O O Si O O O Si O O O Si O Si O O O O O O O Si Si O O O O O O O Si Si Si O Si O O Si O O O Hf O O O Hf Hf O Hf O O O O O O O O O O Hf O O O Hf O O O Hf O O O O O Hf O O O Hf O Hf O Hf Hf O Hf O O O O O Hf Hf O Hf Hf O O O Hf O Hf Hf O O Hf O O O Hf O Hf Hf O O O O La O O O La O O La O Sc O O Sc Sc La Sc", "tags": "00001100011011111111101000011110101011010100110101001100111000000000110012211121221212212221111111212211222122122122121112221111221221122122211111111111111111111111", "positions_angstrom": [[4.75, 7.036, 8.592], [2.42, 5.132, 5.846], [0.911, 1.338, 6.111], [9.968, 1.146, 5.342], [7.012, 2.941, 12.07], [7.182, 5.483, 9.246], [4.015, 5.354, 6.224], [6.361, 6.863, 8.802], [9.177, 10.267, 5.775], [0.076, 5.624, 11.782], [4.657, 2.26, 10.853], [8.077, 5.046, 7.944], [0.966, 3.268, 12.783], [3.823, 0.902, 10.454], [8.205, 5.874, 10.46], [1.196, 8.962, 12.764], [2.123, 4.41, 10.58], [10.439, 8.115, 13.313], [4.455, 0.552, 9.025], [1.453, 9.254, 9.394], [1.508, 4.882, 9.18], [4.184, 5.686, 7.832], [3.802, 8.301, 11.479], [8.884, 2.545, 8.057], [4.571, 6.675, 5.436], [6.017, 2.934, 6.199], [1.333, 4.062, 6.44], [6.216, 2.821, 10.695], [2.191, 8.113, 11.795], [10.452, 1.506, 15.001], [4.037, 10.016, 11.395], [9.097, 10.41, 7.415], [1.176, 5.867, 16.088], [2.568, 8.235, 5.455], [2.221, 1.107, 10.324], [8.727, 3.839, 7.083], [0.647, 10.177, 11.812], [6.852, 1.541, 9.808], [7.56, 3.459, 5.994], [9.227, 8.892, 14.116], [10.188, 4.301, 6.446], [1.873, 6.125, 17.599], [1.618, 2.688, 5.605], [0.97, 7.788, 8.808], [1.898, 6.459, 8.881], [0.986, 0.042, 10.28], [4.386, 8.223, 7.532], [3.158, 9.878, 16.489], [6.209, 0.022, 7.45], [10.053, 0.73, 9.822], [0.701, 8.116, 7.273], [10.209, 9.089, 5.254], [10.387, 4.873, 9.348], [1.401, 4.651, 12.042], [6.171, 10.5, 5.82], [0.667, 1.459, 7.71], [10.173, 7.435, 9.735], [2.545, 5.198, 13.031], [4.188, 7.545, 10.071], [5.818, 1.536, 5.359], [7.659, 10.104, 5.245], [1.819, 3.884, 7.961], [4.148, 8.184, 5.909], [5.887, 1.155, 8.56], [1.2, 8.951, 5.969], [4.926, 4.071, 5.806], [9.696, 1.158, 8.301], [5.078, 9.391, 5.319], [9.83, 9.407, 15.597], [9.804, 5.987, 10.39], [1.77, 10.483, 5.98], [5.759, 2.565, 7.769], [7.13, 7.645, 19.804], [4.721, 2.403, 23.058], [0.721, 9.407, 21.47], [7.54, 3.994, 19.765], [1.094, 4.245, 15.793], [0.658, 9.643, 19.377], [7.387, 7.653, 21.955], [8.688, 10.056, 13.206], [4.724, 5.902, 23.057], [3.578, 0.654, 23.48], [5.63, 5.362, 18.382], [6.02, 7.652, 23.428], [1.068, 8.934, 17.446], [0.723, 5.905, 21.47], [5.972, 9.406, 21.471], [7.703, 6.614, 17.008], [0.768, 4.153, 23.424], [8.497, 2.403, 21.666], [8.5, 5.904, 21.664], [1.155, 0.008, 15.861], [10.208, 3.468, 18.457], [2.129, 6.821, 15.226], [1.999, 4.244, 19.87], [3.134, 8.001, 17.312], [10.168, 6.477, 16.098], [2.143, 0.558, 19.838], [8.828, 4.154, 23.478], [0.843, 5.917, 19.352], [5.969, 2.405, 21.471], [3.579, 7.654, 23.479], [3.922, 4.442, 15.054], [4.515, 8.479, 18.612], [0.718, 2.402, 21.467], [9.973, 2.402, 23.054], [3.577, 4.154, 23.482], [9.55, 6.356, 18.766], [6.019, 4.152, 23.427], [9.976, 9.402, 23.058], [9.386, 9.032, 18.922], [9.972, 5.902, 23.055], [0.771, 0.654, 23.427], [7.444, 5.919, 18.914], [2.136, 4.154, 21.954], [3.249, 9.404, 21.668], [1.309, 2.329, 19.188], [5.972, 5.903, 21.47], [7.338, 0.643, 19.84], [1.673, 7.7, 19.787], [7.459, 1.63, 14.588], [8.83, 0.655, 23.482], [4.723, 9.404, 23.056], [7.386, 0.654, 21.956], [4.446, 7.425, 15.969], [3.847, 1.212, 17.121], [9.26, 8.106, 17.234], [6.372, 5.856, 14.68], [3.246, 2.404, 21.669], [3.25, 5.902, 21.668], [2.565, 3.257, 14.248], [6.019, 0.655, 23.429], [2.136, 0.653, 21.952], [6.25, 9.429, 19.088], [4.04, 2.317, 13.351], [8.498, 9.404, 21.674], [2.138, 7.654, 21.953], [10.14, 1.02, 19.6], [8.829, 7.651, 23.481], [0.77, 7.655, 23.426], [7.385, 4.154, 21.953], [1.01, 1.349, 17.395], [9.981, 2.858, 16.373], [8.554, 2.137, 19.25], [8.78, 3.917, 15.198], [8.359, 1.874, 17.301], [5.974, 9.708, 15.091], [5.456, 0.471, 18.02], [9.066, 1.732, 13.034], [2.613, 1.525, 15.372], [1.903, 9.697, 14.025], [4.496, 7.843, 12.845], [4.715, 3.919, 19.598], [3.274, 2.618, 18.376], [7.334, 9.136, 17.29], [6.008, 3.453, 14.312], [6.278, 4.257, 9.861], [8.306, 5.815, 15.178], [8.17, 7.798, 14.635], [5.225, 1.831, 15.892], [3.883, 6.316, 14.31], [6.354, 7.883, 15.74], [4.242, 0.064, 13.991], [6.883, 0.637, 16.213]]}, "run_times": ["melt and quench of 2 cells with the learned potential PET-MAD, 64 runs (164 atoms): 2,180 to 5,998 s each on 4 vCPUs (AMD EPYC, Intel Xeon).", "r²SCAN relaxation, 128 runs (164 atoms): 141 to 934 s each on 16 vCPUs (AMD EPYC, Intel Xeon).", "HSE06 single point, 4 runs (164 atoms): 595 to 769 s each on 16 vCPUs (AMD EPYC, Intel Xeon)."]}